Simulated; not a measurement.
{"formula": "CrMn2GeC", "space_group": "I4/mcm", "property": "surface energy and work function", "of": {"face": "(1 0 1)", "terminations": ["Mn, with CrGe at 0.29 Å, Mn at 0.62 Å and C at 1.38 Å beneath it as cut", "C, with Mn at 0.75 Å beneath it as cut"]}, "method": {"name": "r²SCAN on a slab", "program": "dft", "known_error": "In our r²SCAN tests on four faces of Fe and Ni, work functions were 0.25 to 1.0 eV too low, and Fe's mean surface energy matched measurement; other magnets' are untested."}, "notes": ["The slab was started in the crystal's magnetic order, and no other was tried at the face.", "The surface stress is rough: in our test on one face of a metal, it went from 0.8 to 1.9 N/m with the mesh and the thickness.", "The moments are sizes, for each element's outermost atoms, however deep those lie. Each is within a sphere whose radius is about 0.4 of its atom's shortest bond, so a change in that bond at the face changes the value by that alone.", "The slab's two sides differ, so its energy and stress are their means, and any pair of numbers is in the order of the terminations.", "The slab is bare and stoichiometric. A learned potential (PET-OMat) chose its cut and starting positions, from which r²SCAN relaxed it, with its middle held. A reconstruction may have been missed, and no other thickness was tried.", "The remaining notes are on the crystal's structure and ground state.", "r²SCAN puts the magnetic metals Cr, Fe and Co too low in energy beside many of their compounds, so one that has been made can seem unstable, most of all where that element is among its competing phases.", "r²SCAN can give a metal moments that are too large, or that the real one lacks, and can choose the wrong order."], "caution": "The crystal's structure or ground state is in some doubt; see the notes after the results.", "values": {"mean_surface_energy_J_per_m2": 1.79, "work_function_eV": [4.36, 4.84], "mean_tensile_surface_stress_averaged_over_directions_N_per_m": 0.2, "outer_atoms_move_out_from_slab_middle_A": [{"Mn": -0.02}, {"C": -0.19}], "moment_within_spheres_of_topmost_atoms_μB": [{"Mn": 3.44, "Cr": 2.78}, {"Mn": 2.92, "Cr": 2.24}], "their_moment_within_spheres_in_the_crystal_μB": [{"Mn": 2.32, "Cr": 2.39}, {"Mn": 2.32, "Cr": 2.39}]}, "structure": {"cell": {"a": 5.322, "c": 8.374}, "sites": [["Cr", "4a", 0, 0, 0.25], ["Mn", "8h", 0.1808, 0.6808, 0], ["Ge", "4b", 0, 0.5, 0.25], ["C", "4c", 0, 0, 0]], "relaxed_in": "r²SCAN", "starting_structure": "a calculated one, made by putting other elements into a structure from the Materials Project or the Crystallography Open Database and relaxing it with the learned potential PET-OMat", "slab": {"atoms": 60, "thickness_A": 13.5, "surface_cell": {"a": 5.32, "b": 9.92, "gamma": 90.0}}}, "ground_state": {"method": "r²SCAN", "program": "dft", "energy_above_hull_meV_per_atom": 60, "magnetic_order": "antiferromagnetic"}, "notes_on_the_results": {"notes": ["The cut breaks 15.2 Cr–Mn (2.83 to 2.90 Å), 11.4 Mn–Mn (2.72 to 2.76 Å), 7.6 Cr–Ge (2.66 Å), 7.6 Mn–C (1.96 Å), 7.6 Mn–Ge (2.48 to 2.51 Å) and 3.8 Cr–C (2.15 Å) bonds per nm², for the two new faces together.", "Another cut of this face gives 1.75 J/m², as the mean of its two sides.", "The remaining notes are on the crystal's structure and ground state.", "In its magnetic order, a distortion shifts atoms by up to 0.07 Å, which is averaged out in the structure that is given."]}, "run_times": {"this_property": ["The learned potential PET-OMat, first guess at the structure, which DFT may not use (20 atoms): 7 s on 4 vCPUs (AMD EPYC).", "The learned potential PET-OMat, screening and relaxations of candidate slabs, 4 runs: from 53 s (at most 96 atoms, 1 face) to 1.9 min (at most 96 atoms, 6 faces) on 16 vCPUs, summing to 5.5 min.", "r²SCAN relaxation in a fixed cell, 4 runs (spin-polarised, cell with vacuum): from 2.4 min (40 atoms, 49 k-points, 7 steps) to 33 min (60 atoms, 28 k-points, 25 steps) on 16 vCPUs (Intel Xeon), summing to 53 min.", "r²SCAN single point, 7 runs (spin-polarised): from 56 s (20 atoms, 968 k-points) to 8.7 min (60 atoms, 66 k-points, cell with vacuum) on 16 vCPUs (Intel Xeon), summing to 30 min.", "Together these used 23 vCPU-hours.", "These runs were for 4 cuts of its faces together."]}}